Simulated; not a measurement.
{"formula": "Rb2PdSe16", "space_group": "P-4b2", "property": "orbital make-up of the electronic states", "method": {"name": "r²SCAN+rVV10, with Löwdin's projections of the states", "program": "our DFT code", "known_error": "In our tests on 61 crystals, our DFT code and VASP agreed within 0.05 eV on a centre and 1 point on a share nine times in ten, but another choice of orbitals often changes a share by 10 to 60% of itself, and typically moves a centre by 0.1 eV, or by 0.3 for an early metal's d and 0.7 for a metal's p."}, "notes": ["Our DFT code projects the states on free atoms' orbitals, made orthogonal by Löwdin's method, and our own script averages over energy, so counts and shares are approximate.", "A shell's centre is the mean energy of the middle 80% of its filled states, over all its element's atoms, and its marks are the means around their 10% and 90% points. Its count includes its share of the bonds, so a formally empty shell has one too.", "Energies are from the valence-band top, and states are counted down to −12 eV, or −17 for Rb 4p and Se 4p. A shell may have gaps between its marks, so its centre is a mean and needn't be a level. Weight in a distant band can pull a mark far out, and the centre too.", "The shares of the highest filled and the lowest empty state are means over any states that are degenerate with them. Those within 0.3 eV can differ, since a flatter band nearby can outweigh that state.", "The rest of the states lies in shells that aren't named, such as most elements' outer s, or in no orbital, as between the atoms. Most metals' empty p shells aren't projected on, so their neighbours' counts and shares take in part of that weight.", "These states are calculated without spin–orbit coupling, which would split Rb 4p and Se 4p.", "The remaining notes are on the crystal's structure and ground state.", "The gap in r²SCAN+rVV10 is typically 20 to 30% too narrow, by our tests."], "structure": {"cell": {"a": 12.687, "c": 6.873}, "sites": [["Rb", "2a", 0, 0, 0], ["Rb", "2d", 0, 0.5, 0.5], ["Pd", "2b", 0, 0, 0.5], ["Se", "8i", 0.0346, 0.1886, 0.4667], ["Se", "8i", 0.0777, 0.6923, 0.09], ["Se", "8i", 0.0813, 0.3062, 0.9079], ["Se", "8i", 0.2016, 0.7875, 0.6316]], "relaxed_in": "r²SCAN+rVV10", "starting_structure": "a calculated one from the Materials Project"}, "values": {"filled_shells": {"Rb 4p": {"electrons_per_atom": 6.0, "centre_eV": -11.35, "lower_mark_eV": -11.4, "upper_mark_eV": -11.3}, "Pd 4d": {"electrons_per_atom": 9.1, "centre_eV": -2.61, "lower_mark_eV": -4.7, "upper_mark_eV": -0.9}, "Se 4p": {"electrons_per_atom": 4.2, "centre_eV": -3.23, "lower_mark_eV": -7.1, "upper_mark_eV": -0.8}}, "shares_within_0.3_eV_of_the_valence_band_top_percent": {"Se 4p": 83, "Pd 4d": 12, "the rest": 5}, "shares_within_0.3_eV_of_the_conduction_band_bottom_percent": {"Se 4p": 80, "Pd 4d": 6, "the rest": 14}, "shares_of_the_highest_filled_state_percent": {"Se 4p": 88, "Pd 4d": 7, "the rest": 5}, "shares_of_the_lowest_empty_state_percent": {"Se 4p": 75, "Pd 4d": 9, "the rest": 16}}, "ground_state": {"method": "r²SCAN+rVV10", "program": "our DFT code", "energy_above_hull_meV_per_atom": 0, "magnetic_order": "none"}, "notes_on_the_results": {"notes": ["The highest energy at which Rb 4p holds most of the states is −11.25 eV, with no empty range between that and the next filled states."]}, "run_times": {"this_property": ["Our DFT code, r²SCAN+rVV10 single point with density of states (38 atoms, 36 k-points, 200-point k-mesh for the density of states): 9.8 min on 16 vCPUs (Intel Xeon)."]}}